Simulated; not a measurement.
{"formula": "Ga2TeS4", "space_group": "I4/m", "property": "spin–orbit splittings at the band edges", "method": {"name": "r²SCAN with spin–orbit coupling", "program": "dft", "known_error": "In our tests on 11 semiconductors with no atom heavier than tellurium, r²SCAN's split-off energies were typically 5% under the measured ones (in Carrier and Wei, arXiv:cond-mat/0403409), while its gaps are usually too narrow, and its spin splittings have had only one test against measurement (Sakano et al., arXiv:1205.3005)."}, "notes": ["The bands, and so the gap, were made self-consistent with spin–orbit coupling, with no atom moved.", "The crystal has an inversion, which with time reversal keeps every level twofold, so no band's spins are split.", "Coordinates of k are in the reciprocal axes of the conventional cell.", "The remaining notes are on the crystal's structure and ground state.", "The gap in r²SCAN+rVV10 is typically 20 to 30% too narrow, by our tests."], "values": {"r²SCAN_gap_without_the_coupling_eV": 2.06, "r²SCAN_gap_with_the_coupling_eV": 2.05, "valence_top_at": "near k = (0, 0, 0.5)", "conduction_bottom_at": "zone-boundary point k = (1, 0, 0)", "valence_spin_splitting_meV": 0, "valence_spin_splitting_coefficient_α_eV_Å": 0, "conduction_spin_splitting_meV": 0, "conduction_spin_splitting_coefficient_α_eV_Å": 0}, "structure": {"cell": {"a": 7.246, "c": 6.138}, "sites": [["Ga", "4d", 0, 0.5, 0.25], ["Te", "2a", 0, 0, 0], ["S", "8h", 0.1662, 0.333, 0]], "relaxed_in": "r²SCAN+rVV10", "starting_structure": "a calculated one from the Alexandria database"}, "ground_state": {"method": "r²SCAN+rVV10", "program": "dft", "energy_above_hull_meV_per_atom": 8, "magnetic_order": "none"}, "notes_on_the_results": {"notes": ["Without the coupling, neither edge is a threefold level that lies clear of the other bands, so no split-off energy is given."]}, "run_times": {"this_property": ["r²SCAN single point, 2 runs (7 atoms): 8 s (4×4×4 k-mesh) and 10 s (256 k-points) on 4 vCPUs (AMD EPYC).", "r²SCAN single point with band energies, 4 runs (7 atoms, 4×4×4 k-mesh): from 7 s (bands at 36 k-points) to 12 s (bands at 79 k-points) on 4 vCPUs (AMD EPYC), summing to 35 s.", "r²SCAN+SOC single point with band energies (7 atoms, 4×4×4 k-mesh, with a search for the band edges over many further k-points): 5 s on 16 vCPUs (AMD EPYC).", "Together these used 4.9 vCPU-minutes."]}}